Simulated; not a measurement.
{"formula": "Ga2SiTe", "space_group": "I-42d", "property": "spin–orbit splittings at the band edges", "method": {"name": "r²SCAN with spin–orbit coupling", "program": "dft", "known_error": "In our tests on 11 semiconductors with no atom heavier than tellurium, r²SCAN's split-off energies were typically 5% under the measured ones (in Carrier and Wei, arXiv:cond-mat/0403409), while its gaps are usually too narrow, and its spin splittings have had only one test against measurement (Sakano et al., arXiv:1205.3005)."}, "notes": ["The bands, and so the gap, were made self-consistent with spin–orbit coupling, with no atom moved.", "Coordinates of k are in the reciprocal axes of the conventional cell.", "The remaining notes are on the crystal's structure and ground state.", "Without spin–orbit coupling, a narrow gap in r²SCAN+rVV10 of a compound of Sb, Te, Hg or Tl can be too wide as well as too narrow.", "With spin–orbit coupling a gap in r²SCAN+rVV10 is usually too narrow, so it needn't be nearer the real one than the gap without."], "values": {"r²SCAN_gap_without_the_coupling_eV": 1.09, "r²SCAN_gap_with_the_coupling_eV": 0.95, "valence_top_at": "Γ", "conduction_bottom_at": "near k = (0, 0, 0.9)", "valence_split_off_energy_eV": 0.43, "valence_spin_splitting_meV": 0, "valence_spin_splitting_coefficient_α_eV_Å": 0.05, "conduction_spin_splitting_meV": 0}, "structure": {"cell": {"a": 5.884, "c": 11.782}, "sites": [["Ga", "8d", 0.2003, 0.25, 0.125], ["Si", "4a", 0, 0, 0], ["Te", "4b", 0, 0, 0.5]], "relaxed_in": "r²SCAN+rVV10", "starting_structure": "a calculated one from the Alexandria database"}, "ground_state": {"method": "r²SCAN+rVV10", "program": "dft", "energy_above_hull_meV_per_atom": 28, "magnetic_order": "none"}, "notes_on_the_results": {"notes": ["Without the coupling, the valence edge at Γ has three levels within 114 meV. With it, the second pair of levels there lies 71 meV lower than the first, and the third 480 meV lower. That fits one threefold level which the crystal field has split, with a split-off energy of 434 meV, though the levels' orbitals weren't examined.", "Without the coupling, the conduction edge isn't a threefold level that lies clear of the other bands, so it gets no split-off energy.", "Spins at the valence edge: the band's two branches lie within 1 meV of each other. Near Γ they part by 2αk, with a linear coefficient α of 0.05 eV Å across [0 0 1] and next to nothing along it. The two branches carry next to no spin.", "Spins at the conduction edge: the band's two branches lie within 1 meV of each other. The edge lies 0.056 Å⁻¹ from the zone-boundary point k = (0, 0, 1), where time reversal makes them meet, and 23 meV lower than the band there. That is more than the splitting, so the edge has been moved by something else, and no Rashba coefficient describes it."]}, "run_times": {"this_property": ["r²SCAN single point, 2 runs (8 atoms): 4 s (75 k-points) and 7 s (200 k-points) on 4 vCPUs (AMD EPYC).", "r²SCAN single point with band energies, 4 runs (8 atoms, 75 k-points): from 5 s (bands at 6 k-points) to 12 s (bands at 49 k-points) on 4 vCPUs (AMD EPYC), summing to 31 s.", "r²SCAN+SOC single point with band energies (8 atoms, 75 k-points, with a search for the band edges): 72 s on 16 vCPUs (AMD EPYC).", "Together these used 22 vCPU-minutes."]}}